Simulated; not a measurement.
{"formula": "BaTiO3", "space_group": "R3m", "property": "point defect", "of": {"defect": "Co on Ba's site"}, "method": {"name": "DD-RSH-CAM supercell at one k-point, with the atoms relaxed from where r²SCAN left them after a search in PBEsol, and corrected for its size", "program": "VASP 6.6.1, with our DFT code for the band gap and the permittivities, and pydefect 0.10.1 for the correction", "known_error": "Only four levels of V to Ni in semiconductors were checked, which were 0.5 eV from measured ones on average and up to 1.2; those tests had no relaxation in the hybrid. This method failed a later check on 3d metals on a host atom's site, though it would have passed without the cases in Ge. It missed 4 of 13 measured levels, and we allowed at most a fifth. With each missed one put at a band edge, it was off by 27% of the gap on average, and a guess of mid-gap by 28%. That leaves out 32 more, which it hadn't settled or hadn't been run for. Of the 8 in hosts other than Ge it missed 1, and was off by 19%, against that guess's 23%."}, "notes": ["Charges from +3 to −1 were calculated, in a supercell of 60 atoms whose images lie 9.8 Å apart. There, at one mean-value k-point, away from Γ, VASP relaxed 45 defect structures with PBEsol, and then, with r²SCAN, the best at each charge that the defect held. A relaxation stops, often at its first step in the second functional, once it is predicted to gain under 4 meV more in the first or 8 meV in the second, and that gain is counted. One that runs out of steps may have up to 50 meV left. The size correction (after Kumagai and Oba) uses a static permittivity of 24 to 46 by axis.", "The remaining notes are on the crystal's structure and ground state.", "The gap in r²SCAN is typically 20 to 30% too narrow, by our tests."], "caution": "Some of these results are doubtful; see the notes after them.", "structure": {"cell": {"a": 5.68, "c": 6.994}, "sites": [["Ba", "3a", 0, 0, 0], ["Ti", "3a", 0, 0, 0.4865], ["O", "9b", 0.1635, 0.8365, 0.3496]], "relaxed_in": "r²SCAN", "starting_structure": "a measured one from the Crystallography Open Database"}, "values": {"stable_charges": null, "transition_levels": null}, "ground_state": {"method": "r²SCAN", "program": "our DFT code", "energy_above_hull_meV_per_atom": 0, "magnetic_order": "none"}, "notes_on_the_results": {"notes": ["VASP then relaxed the perfect cell and five of the defect's structures in DD-RSH-CAM, on the same lattice. The perfect cell's atoms moved by up to 0.03 Å, which gained 0.18 eV, and the defect's structures were given the same moves beforehand. The valence-band top is the perfect cell's highest level, moved by r²SCAN's step from its k-point to the true top. The gap of 5.22 eV is DD-RSH-CAM's by our DFT code on r²SCAN's structure, plus the 0.26 eV by which relaxing widened it at the cell's k-point. DD-RSH-CAM's share of exact exchange falls from 100% at short range to 19% at long range, which is the inverse of the crystal's electronic permittivity, and is half way between at 0.3 Å. Where a band edge is made of d levels whose shell isn't full, DD-RSH-CAM's gap can be far too wide: by 1 to 3 eV in the monoxides from MnO to NiO (Liu et al., 2020, J. Phys.: Condens. Matter 32, 015502). In our tests it is 0.7 eV too wide in TiO₂, whose shell is empty, and in LiCoO₂, whose cobalt has no moment, it is 6.5 eV where HSE06 gives 4.2.", "With r²SCAN, VASP also ran the states that are stable or nearly so in a larger supercell, of 130 atoms whose images lie 12.7 Å apart, but not every run there finished and came to rest. So they all keep the first cell's energies.", "Its levels in DD-RSH-CAM aren't settled, since not every run finished soundly.", "Counting from the valence-band top, the study from r²SCAN's energies, in HSE06's gap of 4.0 eV, has (+2/+1) at 1.38 eV; (+1/0) at 1.53 eV; (0/−1) at 3.38 eV. That puts (+2/+1) 2.59 eV, (+1/0) 2.43 eV and (0/−1) 0.58 eV below HSE06's conduction-band bottom.", "These further numbers aren't settled. By DD-RSH-CAM's own states, at +2, +1, 0 and −1, (+2/+1) lies 0.41 eV above the valence-band top, (+1/0) lies 1.67 eV above the valence-band top and (0/−1) lies 0.98 eV below the conduction-band bottom.", "This defect has settled charges or levels only in r²SCAN, so no other functional confirms them."]}, "run_times": {"this_property": ["Our DFT code, r²SCAN DFPT permittivity and Born charges with their ground state (5 atoms, 128 k-points, further k-points of its own for the field's response): 5 s on 4 vCPUs (AMD EPYC).", "Our DFT code, RPA@r²SCAN dielectric matrix at one q-point with its ground state (5 atoms, 2×2×2 k-mesh, 585 empty bands, 150 eV screening cutoff): 3 s on 4 vCPUs (AMD EPYC).", "Our DFT code, DD-RSH-CAM single point (5 atoms, 128 k-points): 12 s on 16 vCPUs (AMD EPYC).", "Our DFT code, DD-RSH-CAM's screened stand-in single point with band energies (5 atoms, 128 k-points, bands at 2 k-points): 19 s on 16 vCPUs (AMD EPYC).", "Our DFT code, r²SCAN single point, 2 runs (5 atoms): 6 s (128 k-points) and 8 s (9×9×9 k-mesh) on 4 vCPUs (AMD EPYC).", "Our DFT code, HSE06 single point with band energies (5 atoms, 128 k-points, bands at 2 k-points): 14 s on 16 vCPUs (AMD EPYC).", "Our DFT code, r²SCAN single point with band energies (5 atoms, 250 k-points, bands at 4 k-points): 6 s on 4 vCPUs (AMD EPYC).", "Our DFT code, r²SCAN DFPT Γ-point phonons, permittivity and Born charges with their ground state (5 atoms, 128 k-points, further k-points of its own for the field's response): 19 s on 4 vCPUs (AMD EPYC).", "pydefect, finite-size charge corrections, 51 runs: 1 to 4 s each on 4 vCPUs (AMD EPYC), summing to 95 s.", "Its runs, timed or not, include those on the perfect crystal, and the semilocal search for the defect's structures."]}}